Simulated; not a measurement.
{"formula": "MgSiN2", "space_group": "Pna2_1", "property": "point defect", "of": {"defect": "P on Si's site"}, "method": {"name": "HSE06 supercell at one k-point, with the atoms held where r²SCAN left them after a search in PBEsol, and corrected for its size", "program": "VASP 6.6.1, with our DFT code for the band gap and the permittivities, and pydefect 0.10.1 for the correction", "known_error": "Twenty donors' levels were 0.13 eV from measured ones on average, but the eight deeper than 0.1 eV were 0.3 off and the worst 1.2."}, "notes": ["Charges from +1 to −1 were calculated, in a supercell of 64 atoms whose images lie 9.7 Å apart. There, at one mean-value k-point, away from Γ, VASP relaxed ten defect structures with PBEsol, and then, with r²SCAN, the best at each charge that the defect held. A relaxation stops, often at its first step in the second functional, once it is predicted to gain under 4 meV more in the first or 8 meV in the second, and that gain is counted. One that runs out of steps may have up to 50 meV left. The size correction (after Kumagai and Oba) uses a static permittivity of 7.5 to 9.3 by axis.", "Only the nearest neighbours are listed, so longer bonds may be left out.", "The remaining notes are on the crystal's structure and ground state.", "The gap in r²SCAN is typically 20 to 30% too narrow, by our tests."], "caution": "Some of these results are doubtful; see the notes after them.", "values": {"host_band_gap_eV": 5.53, "stable_charges": null, "transition_levels": [{"charges": "+1/-1", "above_valence_band_eV": null, "below_conduction_band_eV": null}]}, "structure": {"cell": {"a": 5.271, "b": 6.454, "c": 4.985}, "sites": [["Mg", "4a", 0.0846, 0.1228, 0], ["Si", "4a", 0.0701, 0.6255, 0.0124], ["N", "4a", 0.0484, 0.5953, 0.3594], ["N", "4a", 0.1094, 0.1557, 0.423]], "relaxed_in": "r²SCAN", "starting_structure": "a calculated one from the Materials Project"}, "ground_state": {"method": "r²SCAN", "program": "our DFT code", "energy_above_hull_meV_per_atom": 0, "magnetic_order": "none"}, "notes_on_the_results": {"notes": ["VASP then ran HSE06 on three of the defect's structures and on the perfect cell, with the atoms held. Those are the states that were stable in r²SCAN or might become so, and the hybrid hasn't tested any other charge. The valence-band top is the perfect cell's highest level, moved by r²SCAN's step from its k-point to the true top, and the gap of 5.5 eV is HSE06's by our DFT code.", "As the Fermi level rises through the gap, the defect's charge seems to go from +1 to −1. (+1/−1) isn't settled: at a charge of 0, the study in r²SCAN, with self-interaction taken out, traps its electron, and the hybrid binds it less than that study does, and by under 0.6 eV if at all, on a structure from that study. Whatever that state's energy, the charges +1 and −1 cross 4.97 eV above the valence-band top and 0.56 eV below the conduction-band bottom, so the donor level is at least that deep. The charge of −1 may not be stable at all, since the state at a charge of 0 may lie lower.", "Counting from the valence-band top, the study from r²SCAN's energies, in the same gap, has (+1/0) at 4.89 eV; (0/−1) unsettled at 5.07 eV. That study's energy at a charge of 0 isn't plain r²SCAN's, whose self-interaction tends to spread a carrier. The trapped electron's energy is taken from its orbital, as calculated in the same structure without that carrier. Not all of that study's levels are settled.", "At a charge of +1, it has 4 N at 1.67 Å, where Si had 4 N at 1.73 to 1.76 Å. At a charge of −1, it has 3 N at 1.69 Å, where Si had 4 N at 1.73 to 1.76 Å, and lies 0.9 Å off the site.", "With self-interaction taken out, the study in r²SCAN traps an electron 0.64 eV from the conduction-band bottom, at a charge of 0. Methods can differ by half an eV or more on such a carrier, even on one structure.", "These further numbers aren't settled. A state at a charge of 0 isn't counted, since a carrier is bound less than in r²SCAN with its self-interaction taken out. If it is counted, then by HSE06's own states, at +1, 0 and −1, the metastable (+1/0) lies 0.02 eV below the conduction-band bottom.", "HSE06 often makes so wide a gap too narrow, by a few tenths of an eV or, in the widest, by over 2 eV, so levels may lie further from one edge or both than is given, and one just inside the true gap may be missed.", "The remaining notes are on the crystal's structure and ground state.", "Learned potentials relaxed some other structures of this formula and put them higher, and DFT didn't calculate them, so one may still be lower."]}, "run_times": {"this_property": ["Our DFT code, r²SCAN single point (16 atoms, 72 k-points): 8 s on 4 vCPUs (Intel Xeon).", "Our DFT code, HSE06 single point with band energies (16 atoms, 36 k-points, bands at 1 k-point): 19 s on 16 vCPUs (AMD EPYC).", "Our DFT code, r²SCAN single point with band energies (16 atoms, 108 k-points, bands at 4 k-points): 9 s on 4 vCPUs (AMD EPYC).", "Our DFT code, r²SCAN DFPT Γ-point phonons, permittivity and Born charges with their ground state (16 atoms, 72 k-points, 288-point k-mesh for the field's response in a reduced basis): 4.5 min on 16 vCPUs (AMD EPYC).", "pydefect, finite-size charge corrections, 16 runs: 1 to 3 s each on 4 vCPUs, summing to 33 s.", "Its runs, timed or not, include those on the perfect crystal, and the semilocal search for the defect's structures."]}}